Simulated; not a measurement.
{"material": "amorphous Pr₀.₉Sc₀.₁O₁.₅ on monolayer MoS₂", "family": "amorphous insulators on monolayer channels", "design": {"channel": "MoS2", "host": "Pr", "guest": "Sc", "share": 0.1, "nitrogen": 0}, "what": "one cell of amorphous Pr₀.₉Sc₀.₁O₁.₅", "formula": "Pr34Sc4O57", "method": "Quenched from the melt with the learned potential PET-MAD, which also gave the vibrations, and relaxed with its cell in r²SCAN (our DFT code). The gap with vibrations is from one snapshot, so its difference from the gap at rest is noisy. A gap is at Γ. It passes over one filled level for every 20 anions, and up to as many empty ones that are spread over fewer than ten atoms. The optical permittivity is from r²SCAN in VASP.", "check_against_measurements": {"summary": "This method failed its check, against 20 barriers for holes by photoemission on MoS₂ and WS₂ of one or more layers. A change of insulator was 1.31 eV off (root mean square), where 0.5 was allowed and predicting no change gives 1.28. The values were 1.0 eV off, and the worst, one each of TiO₂ and ZnO, 2.5 eV. Three changes of channel on silica were 0.95 eV off, against 0.57. Six conduction edges by internal photoemission were from 0.4 eV too low to 1.4 eV too high. These figures are from before hydrogen was tethered to the anions in the melt. The channel's gap, which the barrier for electrons subtracts, is unchecked, as are the density, the permittivity and the bonds.", "properties": {}}, "known_limit": "Where our DFT code holds a lanthanide's 4f shell in the core, it uses pslibrary's PAW files with an added f projector. That projector was set by agreement with VASP, so a repeat in VASP isn't wholly independent.", "caveats": ["The learned potential treated Pr as La. DFT has Pr with its 4f shell in the core, so the edges leave out any 4f levels.", "By our own rule, a cell is partly crystallised if its cations' strongest Bragg peak is over half a perfect crystal's. Glassy ones have 0.15 to 0.4 of it, and some lie between.", "The hybrid's gaps of these glasses can miss those of real films by about 2 eV either way. Silica's is 9.9 eV against a measured 8.9 (Afanas'ev and Stesmans, 2000)."], "quench_ps": 13.8, "partly_crystallised": false, "density_g_cm3": 5.939, "optical_permittivity_zz": 4.015, "gap_ev": {"r2scan": 3.732, "hse06": 4.648, "dielectric_dependent_pbe0": 5.374, "dielectric_dependent_pbe0_with_vibrations": 5.128}, "cations": {"Pr": {"anions_around": 6.353, "median_bond_angstrom": 2.428}, "Sc": {"anions_around": 5.5, "median_bond_angstrom": 2.08}}, "largest_force_left_ev_angstrom": 0.054, "structure_from_learned_potential": {"lattice_angstrom": [[11.904, 0.0, 0.0], [0.0, 11.904, 0.0], [0.0, 0.0, 11.904]], "sites_fractional": [["O", 0.5048, 0.4497, 0.6765], ["Pr", 0.741, 0.3634, 0.9942], ["Sc", 0.4448, 0.0774, 0.6592], ["O", 0.1262, 0.2782, 0.1216], ["Pr", 0.2644, 0.8095, 0.4674], ["Sc", 0.6206, 0.8131, 0.9765], ["O", 0.2661, 0.187, 0.3445], ["O", 0.0982, 0.172, 0.5587], ["Pr", 0.1102, 0.0645, 0.3701], ["O", 0.5533, 0.4397, 0.9175], ["Pr", 0.264, 0.5371, 0.2859], ["Pr", 0.5574, 0.6137, 0.2435], ["Pr", 0.1173, 0.7881, 0.1906], ["O", 0.3057, 0.6265, 0.8488], ["O", 0.6662, 0.1919, 0.9421], ["Pr", 0.6242, 0.3474, 0.2611], ["O", 0.1257, 0.6733, 0.3637], ["Pr", 0.4708, 0.5779, 0.535], ["Pr", 0.9253, 0.5539, 0.7162], ["O", 0.4855, 0.927, 0.9862], ["O", 0.4258, 0.4522, 0.1941], ["O", 0.0504, 0.4517, 0.5895], ["O", 0.7768, 0.263, 0.1673], ["O", 0.7848, 0.9113, 0.4179], ["Pr", 0.9303, 0.8291, 0.5311], ["O", 0.7319, 0.2991, 0.4231], ["Pr", 0.8915, 0.9487, 0.0955], ["Pr", 0.6004, 0.0813, 0.0786], ["Pr", 0.1464, 0.7381, 0.8956], ["O", 0.031, 0.9554, 0.2235], ["O", 0.6577, 0.7078, 0.3824], ["Sc", 0.7041, 0.8432, 0.278], ["O", 0.5753, 0.4792, 0.4021], ["Pr", 0.2434, 0.3075, 0.5137], ["Pr", 0.6168, 0.2998, 0.5812], ["O", 0.3299, 0.6989, 0.6145], ["Pr", 0.4338, 0.0799, 0.3915], ["O", 0.9411, 0.4512, 0.0792], ["O", 0.1299, 0.4124, 0.3474], ["Pr", 0.8463, 0.6274, 0.0603], ["O", 0.9962, 0.7433, 0.7243], ["O", 0.605, 0.0786, 0.513], ["O", 0.3141, 0.3712, 0.9788], ["O", 0.9205, 0.6395, 0.5174], ["Pr", 0.4111, 0.8702, 0.1884], ["Pr", 0.9252, 0.2808, 0.5389], ["O", 0.544, 0.9218, 0.3265], ["O", 0.7387, 0.9984, 0.1969], ["O", 0.8363, 0.7817, 0.1881], ["O", 0.7951, 0.902, 0.6589], ["O", 0.5731, 0.7053, 0.6487], ["Pr", 0.7619, 0.5445, 0.4502], ["O", 0.732, 0.9527, 0.9526], ["Pr", 0.1176, 0.434, 0.9917], ["Pr", 0.4178, 0.315, 0.8109], ["O", 0.1036, 0.9216, 0.5198], ["O", 0.0195, 0.9919, 0.8318], ["O", 0.523, 0.6923, 0.906], ["O", 0.6928, 0.5099, 0.1417], ["O", 0.596, 0.7772, 0.1405], ["O", 0.7901, 0.211, 0.6532], ["O", 0.552, 0.1926, 0.7335], ["O", 0.3845, 0.0962, 0.1066], ["Pr", 0.221, 0.5408, 0.6878], ["Pr", 0.8786, 0.8561, 0.8275], ["O", 0.5581, 0.1715, 0.2623], ["Pr", 0.6251, 0.8801, 0.5447], ["Pr", 0.9639, 0.3245, 0.232], ["Pr", 0.4048, 0.5463, 0.9972], ["O", 0.3233, 0.1094, 0.7781], ["Pr", 0.3108, 0.265, 0.1627], ["O", 0.7537, 0.7206, 0.9138], ["O", 0.3824, 0.701, 0.304], ["O", 0.9926, 0.7796, 0.017], ["Pr", 0.1469, 0.025, 0.6949], ["O", 0.4157, 0.2119, 0.5437], ["O", 0.9394, 0.1706, 0.372], ["Pr", 0.7451, 0.1046, 0.366], ["O", 0.2497, 0.8787, 0.8053], ["O", 0.7531, 0.4779, 0.6272], ["O", 0.2623, 0.9229, 0.3087], ["Sc", 0.0418, 0.5329, 0.4385], ["O", 0.2467, 0.8446, 0.0566], ["O", 0.8107, 0.4976, 0.8734], ["Pr", 0.4242, 0.7897, 0.7618], ["O", 0.1988, 0.5853, 0.0927], ["O", 0.2969, 0.4995, 0.4894], ["Pr", 0.3081, 0.0058, 0.9505], ["O", 0.2653, 0.3635, 0.7089], ["O", 0.5489, 0.9543, 0.7214], ["Pr", 0.6403, 0.5675, 0.7915], ["O", 0.9108, 0.4485, 0.3789], ["O", 0.3718, 0.9589, 0.5526], ["Pr", 0.7025, 0.0828, 0.7763], ["O", 0.0796, 0.5474, 0.8364]]}, "structure_after_r2scan": {"lattice_angstrom": [[12.013, -0.718, 0.111], [-0.718, 11.859, 0.343], [0.111, 0.343, 11.599]], "sites_fractional": [["O", 0.5031, 0.4426, 0.6823], ["Pr", 0.7134, 0.3724, 0.0049], ["Sc", 0.4799, 0.0809, 0.6357], ["O", 0.136, 0.3285, 0.1778], ["Pr", 0.2476, 0.8141, 0.4905], ["Sc", 0.6275, 0.8156, 0.9808], ["O", 0.2728, 0.1711, 0.3432], ["O", 0.1153, 0.1719, 0.5609], ["Pr", 0.0988, 0.0809, 0.372], ["O", 0.5326, 0.444, 0.9387], ["Pr", 0.2339, 0.4844, 0.2845], ["Pr", 0.5441, 0.5869, 0.2407], ["Pr", 0.1457, 0.7751, 0.1877], ["O", 0.2893, 0.6286, 0.8436], ["O", 0.696, 0.1961, 0.9427], ["Pr", 0.5856, 0.3209, 0.2921], ["O", 0.1591, 0.6647, 0.3676], ["Pr", 0.4751, 0.5694, 0.5366], ["Pr", 0.9102, 0.5642, 0.7138], ["O", 0.5148, 0.9396, 0.0186], ["O", 0.4135, 0.4166, 0.2056], ["O", 0.0317, 0.4803, 0.5969], ["O", 0.7327, 0.2337, 0.2114], ["O", 0.782, 0.9057, 0.4291], ["Pr", 0.9223, 0.8437, 0.5468], ["O", 0.7709, 0.3479, 0.4201], ["Pr", 0.9261, 0.9343, 0.1056], ["Pr", 0.6455, 0.0786, 0.1001], ["Pr", 0.1363, 0.7308, 0.8911], ["O", 0.0626, 0.9429, 0.233], ["O", 0.6208, 0.7055, 0.3936], ["Sc", 0.7052, 0.8423, 0.2804], ["O", 0.5741, 0.4678, 0.414], ["Pr", 0.3017, 0.2715, 0.5333], ["Pr", 0.6516, 0.3312, 0.596], ["O", 0.3209, 0.673, 0.5964], ["Pr", 0.4247, 0.0549, 0.3622], ["O", 0.9059, 0.4274, 0.0708], ["O", 0.0596, 0.4106, 0.3879], ["Pr", 0.8512, 0.6207, 0.0928], ["O", 0.9838, 0.757, 0.7316], ["O", 0.6424, 0.0738, 0.553], ["O", 0.2839, 0.3859, 0.9712], ["O", 0.9192, 0.661, 0.5093], ["Pr", 0.4273, 0.839, 0.1765], ["Pr", 0.9719, 0.2888, 0.5519], ["O", 0.5712, 0.9512, 0.3006], ["O", 0.7848, 0.0001, 0.2064], ["O", 0.8304, 0.7715, 0.21], ["O", 0.7897, 0.9067, 0.6756], ["O", 0.5611, 0.7069, 0.6572], ["Pr", 0.7609, 0.5667, 0.419], ["O", 0.7464, 0.9575, 0.9515], ["Pr", 0.094, 0.4263, 0.002], ["Pr", 0.4053, 0.3052, 0.8277], ["O", 0.1056, 0.933, 0.5264], ["O", 0.0244, 0.9927, 0.868], ["O", 0.5115, 0.7045, 0.9091], ["O", 0.6852, 0.4875, 0.177], ["O", 0.6034, 0.7664, 0.149], ["O", 0.813, 0.2453, 0.6681], ["O", 0.5564, 0.2023, 0.7367], ["O", 0.351, 0.1571, 0.9723], ["Pr", 0.206, 0.5157, 0.6905], ["Pr", 0.8733, 0.8594, 0.8433], ["O", 0.4893, 0.1694, 0.1978], ["Pr", 0.623, 0.8757, 0.5522], ["Pr", 0.9148, 0.3543, 0.2596], ["Pr", 0.3768, 0.5603, 0.0047], ["O", 0.3307, 0.1204, 0.7021], ["Pr", 0.3149, 0.2536, 0.1348], ["O", 0.7484, 0.7164, 0.942], ["O", 0.3706, 0.6469, 0.2], ["O", 0.001, 0.7674, 0.0357], ["Pr", 0.1463, 0.0276, 0.71], ["O", 0.4817, 0.2096, 0.4842], ["O", 0.9398, 0.1748, 0.3857], ["Pr", 0.7576, 0.102, 0.3796], ["O", 0.2465, 0.8755, 0.7745], ["O", 0.7327, 0.5215, 0.618], ["O", 0.2962, 0.8943, 0.3089], ["Sc", 0.0255, 0.5644, 0.4286], ["O", 0.2735, 0.8419, 0.0392], ["O", 0.7852, 0.5023, 0.8679], ["Pr", 0.4105, 0.7749, 0.7479], ["O", 0.1655, 0.5871, 0.0837], ["O", 0.3092, 0.4596, 0.4693], ["Pr", 0.37, 0.9907, 0.907], ["O", 0.2556, 0.3436, 0.7115], ["O", 0.5225, 0.9605, 0.7586], ["Pr", 0.625, 0.5766, 0.8039], ["O", 0.9171, 0.5524, 0.2932], ["O", 0.4173, 0.9305, 0.5396], ["Pr", 0.7071, 0.0941, 0.7781], ["O", 0.0654, 0.5441, 0.8339]]}, "run_times": ["r²SCAN and HSE06 on the channel in our DFT code, 2 runs (3 to 12 atoms): 8 to 30 s each on 16 vCPUs (AMD EPYC, Intel Xeon).", "melt, quench and vibrations of the glass with PET-MAD, 6 runs (95 atoms): 1,530 to 3,794 s each on 4 vCPUs (AMD EPYC).", "r²SCAN relaxation of the glass in our DFT code, 6 runs (95 atoms): 206 to 412 s each on 16 vCPUs (AMD EPYC).", "levels of the glass in our DFT code, once with HSE06 and twice with dielectric-dependent PBE0, 6 runs (95 atoms): 290 to 715 s each on 16 vCPUs (AMD EPYC, Intel Xeon).", "melt and quench of the film with PET-MAD, 16 runs (112 atoms): 1,298 to 3,862 s each on 4 vCPUs (AMD EPYC, Intel Xeon).", "relaxation of the sheet on the film with PET-MAD and D3, 16 runs (148 atoms): 189 to 588 s each on 4 vCPUs (AMD EPYC, Intel Xeon).", "r²SCAN+rVV10 relaxation of the stack in our DFT code, 16 runs (148 atoms): 79 to 340 s each on 16 vCPUs (AMD EPYC, Intel Xeon)."]}